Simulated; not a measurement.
{"material": "amorphous Ta₂O₅ on monolayer MoS₂", "family": "amorphous insulators on monolayer channels", "design": {"channel": "MoS2", "host": "Ta", "guest": null, "share": 0.1, "nitrogen": 0}, "what": "one periodic stack of amorphous Ta₂O₅ and monolayer MoS₂, with two interfaces", "formula": "Mo12Ta30H8O79S24", "method": "A stack is periodic, with one perfect trigonal prismatic sheet of 12 formula units between the two faces of a film of the insulator. The film was melted and quenched alone by the learned potential PET-MAD, with every mass set to 25 u, and four hydrogens on each face, which extra anions balance (two H₂O in an oxide). Restraints kept it within 21 Å, the anions apart, and each hydrogen on an anion near its face. That potential, with D3's dispersion, laid the sheet on the film and set the stack's height. Then r²SCAN+rVV10 relaxed its atoms for up to about eight steps at Γ, and r²SCAN at one other k-point lined up the sheet and the film's middle by the potentials at their atoms. The insulator's edges are medians over 6 cells of the glass alone, which PET-MAD quenched and r²SCAN relaxed. They are from PBE0 with 1/ε∞ of exact exchange, in one snapshot of PET-MAD's zero-point and 300 K vibrations. The sheet is cut from the 2H crystal, as r²SCAN+rVV10 relaxes that. Its edges are the free sheet's in HSE06, each moved as spin–orbit coupling moves r²SCAN's. The code is our DFT code, but for the crystal, the spin–orbit shifts and the glass's ε∞, which are VASP's.", "check_against_measurements": {"summary": "This method failed its check, against 20 barriers for holes by photoemission on MoS₂ and WS₂ of one or more layers. A change of insulator was 1.31 eV off (root mean square), where 0.5 was allowed and predicting no change gives 1.28. The values were 1.0 eV off, and the worst, one each of TiO₂ and ZnO, 2.5 eV. Three changes of channel on silica were 0.95 eV off, against 0.57. Six conduction edges by internal photoemission were from 0.4 eV too low to 1.4 eV too high. These figures are from before hydrogen was tethered to the anions in the melt. The channel's gap, which the barrier for electrons subtracts, is unchecked, as are the density, the permittivity and the bonds.", "properties": {}}, "caveats": ["The barriers rest on the dipoles of the film's faces, which the potential and the assumed amount of hydrogen set, and the standard errors leave that out. The potential feels no long-range field, and nothing keeps a film unpolarised. So a stack's barriers are for the film's middle, between faces whose own can differ by 2 eV. An insulator that is grown on a sheet may meet it quite differently, and its screening of the sheet's gap isn't included.", "A stack has a gap if r²SCAN gives it over 0.3 eV at its one k-point. The others are averaged in, and the mean is unsound if they are the majority.", "By our own rule, a cell is partly crystallised if its cations' strongest Bragg peak is over half a perfect crystal's. Glassy ones have 0.15 to 0.4 of it, and some lie between.", "The hybrid's gaps of these glasses can miss those of real films by about 2 eV either way. Silica's is 9.9 eV against a measured 8.9 (Afanas'ev and Stesmans, 2000).", "The quick quench leaves defects in some films, such as molecules of water, or silicon with under four anions."], "this_stack": {"electron_barrier_ev": 1.703, "hole_barrier_ev": 1.888, "r2scan_gap_at_one_k_point_ev": 2.147}, "mean_of_all_stacks": {"electron_barrier_ev": 1.16, "hole_barrier_ev": 2.431, "percent_with_a_gap": 100.0}, "partly_crystallised": false, "strongest_bragg_peak_of_the_cations": 0.334, "closest_pair_across_without_hydrogen": {"atoms": "S–O", "angstrom": 3.21}, "hydrogens_on_no_anion": 0, "oxygens_with_two_or_more_hydrogens": 0, "quench_ps": 13.8, "structure_from_learned_potential": {"lattice_angstrom": [[11.0, 0.0, 0.0], [-5.5, 9.526, 0.0], [0.0, 0.0, 27.249]], "sites_fractional": [["Mo", 0.1685, 0.6629, 0.0529], ["S", 0.8342, 0.3292, 0.9963], ["S", 0.834, 0.3305, 0.1103], ["Mo", 0.3338, 0.9961, 0.0536], ["S", 0.001, 0.6633, 0.9961], ["S", 0.0021, 0.6632, 0.1091], ["Mo", 0.1663, 0.1626, 0.0542], ["S", 0.8335, 0.8304, 0.9963], ["S", 0.834, 0.8308, 0.1103], ["Mo", 0.3333, 0.4961, 0.0537], ["S", 0.0012, 0.1634, 0.9967], ["S", 0.9996, 0.1633, 0.1107], ["Mo", 0.5007, 0.8301, 0.0535], ["S", 0.1673, 0.4957, 0.9963], ["S", 0.1669, 0.4969, 0.1104], ["Mo", 0.4995, 0.3293, 0.0538], ["S", 0.1676, 0.9975, 0.9966], ["S", 0.1666, 0.9958, 0.1107], ["Mo", 0.667, 0.6637, 0.0534], ["S", 0.3315, 0.3275, 0.9974], ["S", 0.3336, 0.3301, 0.1111], ["Mo", 0.8339, 0.9969, 0.0534], ["S", 0.5001, 0.6636, 0.9966], ["S", 0.5008, 0.6639, 0.1106], ["Mo", 0.6673, 0.1628, 0.0534], ["S", 0.3348, 0.8304, 0.9963], ["S", 0.3338, 0.8292, 0.1103], ["Mo", 0.8337, 0.496, 0.053], ["S", 0.5001, 0.1634, 0.9968], ["S", 0.501, 0.1632, 0.1108], ["Mo", 0.0005, 0.8303, 0.0531], ["S", 0.6659, 0.4961, 0.9965], ["S", 0.6674, 0.4971, 0.1103], ["Mo", 0.0008, 0.3297, 0.0535], ["S", 0.6672, 0.9963, 0.9964], ["S", 0.6673, 0.9965, 0.1104], ["O", 0.5845, 0.2188, 0.6166], ["O", 0.8981, 0.9799, 0.7746], ["O", 0.7847, 0.3674, 0.684], ["O", 0.5385, 0.1221, 0.8809], ["Ta", 0.8886, 0.6128, 0.3723], ["Ta", 0.6773, 0.0821, 0.3378], ["O", 0.7574, 0.3552, 0.5441], ["Ta", 0.6067, 0.0173, 0.604], ["O", 0.9997, 0.075, 0.4068], ["O", 0.6858, 0.7767, 0.4842], ["O", 0.1713, 0.2449, 0.4815], ["O", 0.2001, 0.7029, 0.6506], ["O", 0.2465, 0.8776, 0.3206], ["O", 0.9788, 0.3484, 0.4961], ["Ta", 0.9283, 0.7099, 0.5608], ["O", 0.4799, 0.0034, 0.7903], ["O", 0.9412, 0.9195, 0.3153], ["O", 0.669, 0.3943, 0.8398], ["O", 0.0854, 0.3497, 0.2776], ["O", 0.2349, 0.0149, 0.4047], ["O", 0.4659, 0.5777, 0.5477], ["O", 0.4042, 0.9293, 0.5963], ["O", 0.8366, 0.256, 0.3233], ["O", 0.307, 0.763, 0.4027], ["Ta", 0.3374, 0.607, 0.4109], ["O", 0.7095, 0.2369, 0.7729], ["Ta", 0.8018, 0.3759, 0.6135], ["O", 0.9531, 0.8668, 0.5174], ["O", 0.3024, 0.4027, 0.8107], ["O", 0.3827, 0.2902, 0.5602], ["Ta", 0.0662, 0.9896, 0.3681], ["O", 0.232, 0.4988, 0.3569], ["O", 0.4016, 0.0848, 0.2337], ["O", 0.589, 0.991, 0.6738], ["O", 0.3409, 0.721, 0.7374], ["O", 0.7941, 0.1767, 0.6097], ["Ta", 0.5641, 0.2054, 0.817], ["O", 0.059, 0.2307, 0.6627], ["O", 0.733, 0.812, 0.2441], ["Ta", 0.034, 0.3999, 0.3376], ["O", 0.3097, 0.4541, 0.7124], ["Ta", 0.6364, 0.5955, 0.4572], ["O", 0.4401, 0.7026, 0.8415], ["O", 0.543, 0.4735, 0.6232], ["O", 0.2114, 0.1108, 0.3171], ["O", 0.3348, 0.9432, 0.6995], ["O", 0.4652, 0.0118, 0.4453], ["Ta", 0.3656, 0.3427, 0.7514], ["O", 0.2806, 0.0842, 0.6297], ["O", 0.9249, 0.5221, 0.4247], ["O", 0.5021, 0.0789, 0.3455], ["O", 0.0666, 0.4837, 0.7106], ["O", 0.9408, 0.0772, 0.5667], ["Ta", 0.2532, 0.5845, 0.6895], ["O", 0.009, 0.6166, 0.5251], ["Ta", 0.0057, 0.2168, 0.4577], ["O", 0.0744, 0.8268, 0.6013], ["O", 0.4186, 0.2217, 0.7917], ["O", 0.9277, 0.6933, 0.8544], ["O", 0.6124, 0.8574, 0.7545], ["Ta", 0.3328, 0.4015, 0.5233], ["O", 0.6537, 0.9596, 0.2917], ["Ta", 0.7588, 0.833, 0.7296], ["Ta", 0.2442, 0.998, 0.275], ["O", 0.4399, 0.2978, 0.6937], ["Ta", 0.0094, 0.2513, 0.6014], ["O", 0.8393, 0.5621, 0.6085], ["Ta", 0.0012, 0.1248, 0.7299], ["O", 0.9994, 0.5479, 0.3328], ["O", 0.89, 0.5177, 0.7806], ["Ta", 0.4766, 0.9164, 0.7331], ["O", 0.6119, 0.0567, 0.5318], ["Ta", 0.5611, 0.6467, 0.6136], ["O", 0.392, 0.6302, 0.6366], ["Ta", 0.3547, 0.9509, 0.3889], ["Ta", 0.8776, 0.4497, 0.4913], ["Ta", 0.7705, 0.5851, 0.8134], ["O", 0.6699, 0.6486, 0.8542], ["O", 0.5475, 0.5033, 0.7801], ["Ta", 0.4409, 0.262, 0.6259], ["Ta", 0.8094, 0.9014, 0.535], ["O", 0.4729, 0.4309, 0.4703], ["O", 0.8595, 0.6658, 0.2062], ["O", 0.7626, 0.7375, 0.5775], ["O", 0.5189, 0.648, 0.4079], ["O", 0.0802, 0.897, 0.24], ["O", 0.7296, 0.2671, 0.4524], ["O", 0.9889, 0.4172, 0.6078], ["O", 0.0062, 0.3106, 0.3998], ["O", 0.7108, 0.5629, 0.3982], ["O", 0.6564, 0.7238, 0.6736], ["O", 0.2749, 0.5178, 0.4687], ["O", 0.4334, 0.4574, 0.9014], ["O", 0.1835, 0.1727, 0.7449], ["O", 0.769, 0.5722, 0.4953], ["O", 0.8023, 0.7025, 0.7568], ["O", 0.6845, 0.0147, 0.3994], ["Ta", 0.6556, 0.0835, 0.466], ["O", 0.8237, 0.6374, 0.3076], ["Ta", 0.4688, 0.5472, 0.8391], ["O", 0.9924, 0.7974, 0.3908], ["O", 0.9485, 0.2478, 0.7556], ["Ta", 0.253, 0.8907, 0.6361], ["O", 0.6477, 0.8759, 0.5852], ["O", 0.8262, 0.06, 0.4818], ["O", 0.1815, 0.3612, 0.5693], ["O", 0.8826, 0.9741, 0.6843], ["Ta", 0.882, 0.3779, 0.7413], ["Ta", 0.875, 0.7778, 0.2607], ["H", 0.9224, 0.6631, 0.1821], ["H", 0.4758, 0.0764, 0.2183], ["H", 0.017, 0.2863, 0.2545], ["H", 0.6968, 0.8679, 0.2622], ["H", 0.9185, 0.752, 0.8784], ["H", 0.4935, 0.0217, 0.8837], ["H", 0.5163, 0.4824, 0.9206], ["H", 0.4983, 0.7841, 0.8216]]}, "structure_after_r2scan": {"lattice_angstrom": [[11.0, 0.0, 0.0], [-5.5, 9.526, 0.0], [0.0, 0.0, 27.249]], "sites_fractional": [["Mo", 0.1732, 0.6278, 0.059], ["S", 0.8388, 0.2941, 0.002], ["S", 0.8396, 0.2951, 0.1167], ["Mo", 0.3387, 0.9609, 0.0595], ["S", 0.0059, 0.6279, 0.0018], ["S", 0.0067, 0.6276, 0.1159], ["Mo", 0.1725, 0.1279, 0.0596], ["S", 0.8392, 0.7949, 0.0019], ["S", 0.8395, 0.7953, 0.1164], ["Mo", 0.3394, 0.4614, 0.0595], ["S", 0.0062, 0.1282, 0.0021], ["S", 0.0057, 0.1282, 0.1167], ["Mo", 0.5063, 0.7951, 0.0596], ["S", 0.1732, 0.4611, 0.0018], ["S", 0.1728, 0.4615, 0.1166], ["Mo", 0.5057, 0.2949, 0.0596], ["S", 0.1727, 0.9616, 0.002], ["S", 0.1721, 0.961, 0.1168], ["Mo", 0.6728, 0.6283, 0.0594], ["S", 0.3389, 0.2942, 0.0024], ["S", 0.3391, 0.2947, 0.1169], ["Mo", 0.8392, 0.9615, 0.0593], ["S", 0.5062, 0.6288, 0.0024], ["S", 0.5063, 0.6282, 0.1169], ["Mo", 0.6728, 0.1279, 0.0596], ["S", 0.34, 0.7952, 0.002], ["S", 0.3388, 0.7942, 0.1168], ["Mo", 0.8387, 0.4609, 0.0591], ["S", 0.5057, 0.128, 0.0024], ["S", 0.5054, 0.1277, 0.1168], ["Mo", 0.0059, 0.7949, 0.0592], ["S", 0.6717, 0.4612, 0.0018], ["S", 0.6728, 0.4617, 0.1167], ["Mo", 0.0061, 0.295, 0.0593], ["S", 0.6724, 0.9616, 0.0021], ["S", 0.6731, 0.9614, 0.117], ["O", 0.5872, 0.2351, 0.6152], ["O", 0.8942, 0.9987, 0.7694], ["O", 0.7923, 0.4029, 0.6787], ["O", 0.5409, 0.1378, 0.8757], ["Ta", 0.8616, 0.6392, 0.3811], ["Ta", 0.6813, 0.0769, 0.3347], ["O", 0.7425, 0.363, 0.5371], ["Ta", 0.6128, 0.0361, 0.6022], ["O", 0.0584, 0.1412, 0.3968], ["O", 0.6711, 0.8315, 0.4847], ["O", 0.1781, 0.2246, 0.4871], ["O", 0.2066, 0.7184, 0.6423], ["O", 0.2452, 0.8539, 0.327], ["O", 0.978, 0.3378, 0.5067], ["Ta", 0.9164, 0.7179, 0.5503], ["O", 0.4705, 0.0164, 0.7846], ["O", 0.9686, 0.9387, 0.316], ["O", 0.6635, 0.4057, 0.8354], ["O", 0.0621, 0.3963, 0.2734], ["O", 0.2533, 0.0227, 0.4084], ["O", 0.4859, 0.5896, 0.5348], ["O", 0.4133, 0.9561, 0.5887], ["O", 0.8258, 0.2657, 0.3285], ["O", 0.2493, 0.7404, 0.4162], ["Ta", 0.2896, 0.5917, 0.4138], ["O", 0.697, 0.257, 0.7641], ["Ta", 0.7985, 0.3949, 0.6091], ["O", 0.9436, 0.886, 0.5143], ["O", 0.2968, 0.4175, 0.8065], ["O", 0.3977, 0.2882, 0.5553], ["Ta", 0.0932, 0.0119, 0.369], ["O", 0.2218, 0.5183, 0.3517], ["O", 0.4239, 0.0629, 0.2377], ["O", 0.5925, 0.0123, 0.6714], ["O", 0.3374, 0.7316, 0.7307], ["O", 0.796, 0.2024, 0.6067], ["Ta", 0.556, 0.2173, 0.8118], ["O", 0.05, 0.2559, 0.6578], ["O", 0.7725, 0.8441, 0.2375], ["Ta", 0.0143, 0.4235, 0.3385], ["O", 0.3131, 0.4707, 0.7066], ["Ta", 0.6051, 0.6263, 0.4687], ["O", 0.4362, 0.7149, 0.8407], ["O", 0.5224, 0.4777, 0.6188], ["O", 0.2413, 0.1044, 0.3176], ["O", 0.3318, 0.9516, 0.6914], ["O", 0.4813, 0.9774, 0.4429], ["Ta", 0.3598, 0.3587, 0.7486], ["O", 0.2762, 0.0965, 0.6267], ["O", 0.8648, 0.5116, 0.4273], ["O", 0.4961, 0.0469, 0.3461], ["O", 0.0667, 0.5028, 0.7071], ["O", 0.9383, 0.0987, 0.5676], ["Ta", 0.2498, 0.5966, 0.6828], ["O", 0.9809, 0.6098, 0.5148], ["Ta", 0.0431, 0.2488, 0.4559], ["O", 0.0782, 0.8311, 0.5891], ["O", 0.4079, 0.2347, 0.7902], ["O", 0.9168, 0.7031, 0.8526], ["O", 0.6061, 0.8697, 0.751], ["Ta", 0.3385, 0.3896, 0.5203], ["O", 0.6834, 0.9787, 0.2837], ["Ta", 0.7535, 0.8484, 0.7267], ["Ta", 0.2644, 0.9799, 0.2783], ["O", 0.4459, 0.3106, 0.6937], ["Ta", 0.0166, 0.283, 0.5945], ["O", 0.8258, 0.5752, 0.6003], ["Ta", 0.9942, 0.1421, 0.7232], ["O", 0.9758, 0.5663, 0.3411], ["O", 0.888, 0.5332, 0.7782], ["Ta", 0.47, 0.9287, 0.7278], ["O", 0.6574, 0.0484, 0.5288], ["Ta", 0.563, 0.6619, 0.6112], ["O", 0.3906, 0.6418, 0.6284], ["Ta", 0.3475, 0.9305, 0.3931], ["Ta", 0.8702, 0.4226, 0.4876], ["Ta", 0.762, 0.5968, 0.8103], ["O", 0.662, 0.6584, 0.8527], ["O", 0.5432, 0.5172, 0.7783], ["Ta", 0.4407, 0.2723, 0.6264], ["Ta", 0.8073, 0.9268, 0.5375], ["O", 0.4598, 0.4356, 0.4627], ["O", 0.8731, 0.6561, 0.217], ["O", 0.7666, 0.7636, 0.5782], ["O", 0.4766, 0.6712, 0.4188], ["O", 0.0982, 0.8916, 0.2447], ["O", 0.7386, 0.2364, 0.4503], ["O", 0.989, 0.4443, 0.6015], ["O", 0.0079, 0.3547, 0.4051], ["O", 0.6986, 0.6237, 0.4071], ["O", 0.6483, 0.7246, 0.6725], ["O", 0.2244, 0.4626, 0.4653], ["O", 0.4217, 0.4621, 0.8994], ["O", 0.1779, 0.1911, 0.7376], ["O", 0.7434, 0.6141, 0.5023], ["O", 0.7985, 0.7198, 0.755], ["O", 0.7093, 0.003, 0.3913], ["Ta", 0.6765, 0.0511, 0.4604], ["O", 0.8068, 0.6597, 0.3152], ["Ta", 0.4629, 0.5585, 0.8382], ["O", 0.9926, 0.8226, 0.3977], ["O", 0.9384, 0.2617, 0.7504], ["Ta", 0.2524, 0.9034, 0.6264], ["O", 0.6411, 0.8824, 0.5923], ["O", 0.8739, 0.0814, 0.4729], ["O", 0.201, 0.3799, 0.5691], ["O", 0.8729, 0.9877, 0.6793], ["Ta", 0.8781, 0.3971, 0.7371], ["Ta", 0.8905, 0.7901, 0.2642], ["H", 0.9358, 0.6376, 0.1979], ["H", 0.4494, 0.0825, 0.2034], ["H", 0.9945, 0.3385, 0.2491], ["H", 0.732, 0.9001, 0.2552], ["H", 0.9069, 0.7599, 0.8774], ["H", 0.4979, 0.0385, 0.8811], ["H", 0.4991, 0.4643, 0.9168], ["H", 0.496, 0.7991, 0.8222]]}, "definitions": "The barrier for holes is the channel's valence edge less the insulator's, and that for electrons is the insulator's conduction edge less the channel's. By our own rule, the glass's valence edge passes over one filled level for every 20 anions, which in oxides usually puts it 0.2 to 0.7 eV under the highest, and with nitrogen can put it further. Its conduction edge passes over up to as many empty levels that are spread over fewer than ten atoms.", "run_times": ["r²SCAN and HSE06 on the channel in our DFT code, 2 runs (3 to 12 atoms): 8 to 30 s each on 16 vCPUs (AMD EPYC, Intel Xeon).", "melt, quench and vibrations of the glass with PET-MAD, 6 runs (98 atoms): 900 to 1,981 s each on 4 vCPUs (AMD EPYC, Intel Xeon).", "r²SCAN relaxation of the glass in our DFT code, 6 runs (98 atoms): 135 to 507 s each on 16 vCPUs (AMD EPYC, Intel Xeon).", "levels of the glass in our DFT code, once with HSE06 and twice with dielectric-dependent PBE0, 6 runs (98 atoms): 205 to 414 s each on 16 vCPUs (AMD EPYC).", "melt and quench of the film with PET-MAD, 16 runs (117 atoms): 723 to 2,313 s each on 4 vCPUs (AMD EPYC, Intel Xeon).", "relaxation of the sheet on the film with PET-MAD and D3, 16 runs (153 atoms): 274 to 653 s each on 4 vCPUs (AMD EPYC, Intel Xeon).", "r²SCAN+rVV10 relaxation of the stack in our DFT code, 16 runs (153 atoms): 65 to 194 s each on 16 vCPUs (AMD EPYC, Intel Xeon)."]}